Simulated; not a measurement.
{"formula": "C19H11F3FeO4", "space_group": "P-1", "property": "relaxed structure and formation energy", "method": {"name": "r²SCAN+rVV10", "program": "dft", "known_error": "On molecular and organic crystals with hydrogen in our tests, none with a Hubbard U, it put 14 formation energies 0.1 eV per atom below their measured enthalpies, and made volumes 5% too small, on average. Its competing phases and elements may have used any of our builds. Put on one zero, their energies agreed within 0.13 meV per atom in nine of ten, but about one magnetic run in fifty ended in another state."}, "notes": ["The hull is built from a list of measured and predicted phases of these elements, in the same method. Most of those were relaxed by a learned potential and then loosely by DFT, which in a few left the potential's cell as it was.", "In our tests the cohesive energies of 22 transition metals missed by 0.4 eV per atom on average, and a compound carries its elements' errors in proportion.", "The formation energy leaves out zero-point energy, which matters with so much hydrogen.", "The cohesive energy is relative to free atoms, and not to free molecules.", "An organic compound can lie far above the hull and still keep, since its bonds change only over high barriers.", "The groups are judged by their atoms' distances, and leave out bonds to metals.", "A label such as H1 counts that element's sites, in the structure's order.", "Our list of phases has no other structure of this formula, so none was compared.", "In a crystal of molecules, the gap in r²SCAN+rVV10 was typically 35 to 45% narrower than by G₀W₀ in our tests."], "values": {"formation_energy_eV_per_atom": -0.347, "energy_above_hull_meV_per_atom": 298, "cohesive_energy_eV_per_atom": 5.38, "band_gap_eV": 2.67, "gap_is_direct": true, "least_direct_gap_eV": 2.67, "density_g_per_cm3": 1.71, "volume_Å3_per_atom": 10.62, "magnetic_order": "none", "covalent_groups_of_non_metals_per_formula_unit": {"C16H11F3O": 1, "CO": 3}, "dimensions_of_bonding": 0, "is_polar": false, "nearest_neighbours_Å": {"H–C": 1.08, "C–O": 1.14, "C–F": 1.34, "C–C": 1.39, "Fe–C": 1.75}, "neighbours": {"Fe": "6 C (3 at 1.75 to 1.79 and 3 at 2.06 to 2.11 Å) and 1 O at 2.01 Å", "H1, H2, H3, H4, H5, H6, H7, H8, H9, H10 and H11": "1 C at 1.08 to 1.09 Å", "C1": "1 O at 1.30 Å, 2 C at 1.43 and 1.47 Å and 1 Fe at 2.11 Å", "C2 and C3": "1 H at 1.08 to 1.09 Å, 2 C at 1.43 to 1.47 Å (C–C–C 116 to 123°) and 1 Fe at 2.06 to 2.11 Å", "C4, C6 and C13": "3 C at 1.39 to 1.49 Å", "C5, C7, C8, C9, C10, C11, C12, C14 and C15": "1 H at 1.08 to 1.09 Å and 2 C at 1.39 to 1.40 Å (C–C–C 119 to 121°)", "C16, C18 and C19": "1 O at 1.14 to 1.15 Å and 1 Fe at 1.75 to 1.79 Å (O–C–Fe 177 to 179°)", "C17": "3 F (1 at 1.34, 1 at 1.35 and 1 at 1.36 Å) and 1 C at 1.49 Å", "O1": "1 C at 1.30 Å and 1 Fe at 2.01 Å (C–O–Fe 76°)", "O2, O3 and O4": "1 C at 1.14 to 1.15 Å", "F1, F2 and F3": "1 C at 1.34 to 1.36 Å"}, "lowest_mixture_of_other_formulas": [{"formula": "C", "share_of_atoms": 0.482}, {"formula": "Fe3F8·12H2O", "space_group": "P-1", "share_of_atoms": 0.353, "formation_energy_eV_per_atom": -1.434, "structure_is_by_analogy": true}, {"formula": "CH4", "space_group": "I-43m", "share_of_atoms": 0.089, "formation_energy_eV_per_atom": -0.258, "structure_is_from": "the Materials Project"}, {"formula": "(H3O)F", "space_group": "Pnma", "share_of_atoms": 0.038, "formation_energy_eV_per_atom": -1.363, "structure_is_from": "the Materials Project"}, {"formula": "FeF3·2H2O", "space_group": "P2_1/c", "share_of_atoms": 0.038, "formation_energy_eV_per_atom": -1.712, "structure_is_by_analogy": true}], "energy_above_that_mixture_meV_per_atom": 298}, "structure": {"cell": {"a": 7.962, "b": 9.284, "c": 11.985, "alpha": 110.52, "beta": 92.76, "gamma": 101.28}, "sites": [["Fe", "2i", 0.239, 0.0607, 0.2001], ["H", "2i", 0.0342, 0.828, 0.2645], ["H", "2i", 0.0261, 0.8712, 0.0193], ["H", "2i", 0.0641, 0.6681, 0.6628], ["H", "2i", 0.1535, 0.1111, 0.6128], ["H", "2i", 0.1632, 0.6451, 0.2036], ["H", "2i", 0.1687, 0.7151, 0.8685], ["H", "2i", 0.2286, 0.5629, 0.4944], ["H", "2i", 0.2811, 0.4113, 0.1194], ["H", "2i", 0.3162, 1.0073, 0.4463], ["H", "2i", 0.3597, 0.7341, 0.3876], ["H", "2i", 0.3482, 0.3263, 0.9088], ["C", "2i", 0.0175, 0.961, 0.7584], ["C", "2i", 0.0313, 0.8909, 0.2039], ["C", "2i", 0.0863, 0.8392, 0.0877], ["C", "2i", 0.0974, 0.8959, 0.649], ["C", "2i", 0.1183, 0.7408, 0.6139], ["C", "2i", 0.1577, 0.6983, 0.0421], ["C", "2i", 0.1658, 0.99, 0.5858], ["C", "2i", 0.191, 0.6106, 0.1115], ["C", "2i", 0.1944, 0.6486, 0.9235], ["C", "2i", 0.2101, 0.682, 0.5192], ["C", "2i", 0.2584, 0.9312, 0.4916], ["C", "2i", 0.2578, 0.4778, 0.0639], ["C", "2i", 0.2624, 0.5159, 0.8768], ["C", "2i", 0.2823, 0.7779, 0.4587], ["C", "2i", 0.2944, 0.4289, 0.946], ["C", "2i", 0.3117, 0.2307, 0.3355], ["C", "2i", 0.2977, 0.4673, 0.7492], ["C", "2i", 0.3366, 0.1037, 0.0817], ["C", "2i", 0.4015, 0.9737, 0.2321], ["O", "2i", 0.014, 0.1174, 0.1707], ["O", "2i", 0.3601, 0.3344, 0.4247], ["O", "2i", 0.3973, 0.1289, 0.0038], ["O", "2i", 0.5037, 0.9099, 0.2492], ["F", "2i", 0.1495, 0.4041, 0.6708], ["F", "2i", 0.3816, 0.5908, 0.7237], ["F", "2i", 0.3933, 0.3583, 0.7203]], "relaxed_in": "r²SCAN+rVV10", "before_relaxation": {"source": "a measured one from the Crystallography Open Database", "space_group": "P-1", "cell": {"a": 8.037, "b": 9.456, "c": 12.237, "alpha": 110.73, "beta": 92.25, "gamma": 100.02}, "sites": [["Fe", "2i", 0.2298, 0.0556, 0.196], ["H", "2i", 0.03, 0.836, 0.2512], ["H", "2i", 0.031, 0.865, 0.0263], ["H", "2i", 0.0754, 0.6834, 0.6564], ["H", "2i", 0.1519, 0.0949, 0.6136], ["H", "2i", 0.1634, 0.6436, 0.1862], ["H", "2i", 0.175, 0.7082, 0.8762], ["H", "2i", 0.2219, 0.5837, 0.4941], ["H", "2i", 0.274, 0.4213, 0.106], ["H", "2i", 0.2991, 0.9942, 0.452], ["H", "2i", 0.336, 0.7397, 0.393], ["H", "2i", 0.3397, 0.3426, 0.9113], ["C", "2i", 0.0221, 0.9641, 0.7615], ["C", "2i", 0.0274, 0.89, 0.1999], ["C", "2i", 0.0835, 0.8394, 0.0858], ["C", "2i", 0.1014, 0.8998, 0.652], ["C", "2i", 0.1213, 0.7471, 0.6154], ["C", "2i", 0.1568, 0.6996, 0.0399], ["C", "2i", 0.1668, 0.9912, 0.59], ["C", "2i", 0.1881, 0.6121, 0.1068], ["C", "2i", 0.1954, 0.651, 0.9237], ["C", "2i", 0.2083, 0.6879, 0.5188], ["C", "2i", 0.254, 0.9312, 0.4937], ["C", "2i", 0.2548, 0.4797, 0.0592], ["C", "2i", 0.2636, 0.5191, 0.877], ["C", "2i", 0.2755, 0.7801, 0.4584], ["C", "2i", 0.2935, 0.4326, 0.9439], ["C", "2i", 0.301, 0.2286, 0.3289], ["C", "2i", 0.301, 0.4713, 0.7518], ["C", "2i", 0.3287, 0.0986, 0.0773], ["C", "2i", 0.3951, 0.9699, 0.2292], ["O", "2i", 0.0062, 0.1133, 0.1691], ["O", "2i", 0.347, 0.332, 0.4132], ["O", "2i", 0.3875, 0.1236, 0.0015], ["O", "2i", 0.4978, 0.91, 0.2476], ["F", "2i", 0.1586, 0.4121, 0.6763], ["F", "2i", 0.3832, 0.59, 0.7267], ["F", "2i", 0.3963, 0.3634, 0.7233]]}}, "measured": ["Measured at 100 K: a = 8.037 Å, b = 9.456 Å, c = 12.237 Å, α = 110.73°, β = 92.25° and γ = 100.02° (Moulton et al., Organometallics, 2007; COD 4073813). The relaxed volume is 5.2% smaller. In the measured cell, the relaxed fractional coordinates put every atom but H within 0.17 Å of its measured place, and every H within 0.23 Å. A measured place of H is often rough, above all where it was found with X-rays, which hardly see H and put it too near the atom that it is bonded to."], "notes_on_the_results": {"notes": ["DFT reaches this structure both by itself and after a learned potential has taken the relaxation's first steps. No distortion of lower symmetry was looked for, except any that an order of spins or orbitals brings, so the crystal may be unstable against one.", "Its volume ends 5% smaller than in the measured structure from which it began. The calculation leaves out thermal and zero-point expansion.", "The strongest bonds, judged by their lengths, form separate FeH₁₁C₁₉O₄F₃ groups, and the shortest contact between those is H–O at 2.33 Å. Between atoms other than H it is O–F at 2.90 Å.", "The formation energy is relative to ferromagnetic bcc Fe, H₂ molecules, graphite, O₂ molecules and F₂ molecules.", "No moments survive from a start with parallel spins.", "The band gap is direct, at the zone-boundary point k = (0, 0.5, −0.5). The conduction bands are as low at a point near k = (0.33, 0.38, −0.33), to within 0.01 eV. Here k is in the reciprocal axes of the conventional cell."]}, "run_times": {"relaxation_and_ground_state": ["The learned potential PET-OMat, first guess at the structure, which DFT may not use (76 atoms): 63 s on 4 vCPUs (AMD EPYC).", "r²SCAN+rVV10 single point, 2 runs (76 atoms, spin-polarised): 32 s (18 k-points) and 52 s (12 k-points) on 16 vCPUs (Intel Xeon).", "r²SCAN+rVV10 relaxation, 4 runs (76 atoms): from 19 s (18 k-points, 2 steps) to 1.9 min (12 k-points, 18 steps) on 16 vCPUs, summing to 3.2 min.", "r²SCAN+rVV10 single point with band energies, 2 runs (76 atoms, 18 k-points): 54 s (bands at 83 k-points) and 54 s (bands at 54 k-points) on 16 vCPUs (Intel Xeon).", "Together these used 1.8 vCPU-hours."]}}